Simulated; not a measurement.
{"formula": "InGa3P4", "space_group": "P-43m", "property": "lattice thermal conductivity", "of": {"temperature_K": 300}, "method": {"name": "the phonons' Boltzmann equation with three-phonon, four-phonon and isotope scattering, and wave-like tunnelling between branches, on forces from r²SCAN", "program": "The DFT code, phono3py 4.13 and FourPhonon 1.3, with our own scripts for the force constants", "known_error": "In our test of r²SCAN near 300 K on 44 crystals that are bonded in three dimensions, it lay typically 13% above single crystals' measured values and 50% above polycrystals', and one in ten was off by a factor of 2."}, "notes": ["The conductivity is the ordered model's. Scattering by disorder is left out, so the disordered alloy's may be several times lower, above all where it mixes unlike masses.", "The conductivity is a mean over directions, for the perfect lattice as it is at 0 K, whether or not that survives to this temperature.", "The force constants were fitted to the forces in 78 randomly displaced supercells, with Born charges found by perturbation theory with r²SCAN.", "The strongest bonds set the cubic forces' share, which says little of a loosely held atom.", "The carriers' medians are weighted by the heat that each mode carries, and that of the free path needn't be the product of the other two. These medians follow whichever modes still carry the heat, so more scattering can raise them.", "Branches are counted from the lowest at each wavevector.", "The phonons' mesh has 1,331 wavevectors, and a listed mode's share of the heat is that of all its equivalent wavevectors together. The modes nearest Γ also stand for the longer waves that the mesh misses, so their shares, and those of the lowest frequencies, depend on the mesh. The four-phonon rates are sampled at random, so the lifetime and share of a mode that is scattered mostly that way can be far off.", "The grains' walls are taken to scatter every phonon.", "Wavevectors q are in the reciprocal axes of the conventional cell.", "The remaining notes are on the crystal's structure and ground state.", "The gap in r²SCAN is typically 20 to 30% too narrow, by our tests."], "values": {"conductivity_W_per_m_K": 61, "isotopically_pure_conductivity_W_per_m_K": 64, "conductivity_in_100_nm_grains_W_per_m_K": 14, "lattice_thermal_diffusivity_mm2_per_s": 36, "isochoric_heat_capacity_MJ_per_m3_K": 1.69, "heat_carriers": {"median_free_path_nm": 650, "median_speed_km_per_s": 2.9, "median_lifetime_ps": 230, "percent_of_heat_capacity_that_carries_half_the_heat": 1.2}, "frequency_below_which_heat_is_carried_cm-1": {"50%": 58, "90%": 102}, "percent_of_heat_by_frequency_cm-1": {"0 to 40": 21, "40 to 60": 32, "60 to 80": 29, "80 to 100": 8, "100 to 120": 5, "120 to 140": 1, "over 140": 4}, "percent_of_heat_by_branch": {"1": 29, "2": 29, "3": 26, "4": 2, "5": 2, "6": 3, "7 to 24": 9}, "modes_that_carry_the_most_heat": [{"branch": 3, "at": "q = (2/11, 1/11, 0)", "equivalent_wavevectors": 24, "frequency_cm-1": 68, "speed_km_per_s": 5.0, "lifetime_ps": 240, "percent_of_heat": 5.2}, {"branch": 3, "at": "q = (1/11, 1/11, 0)", "equivalent_wavevectors": 12, "frequency_cm-1": 45, "speed_km_per_s": 5.6, "lifetime_ps": 270, "percent_of_heat": 4.8}, {"branch": 3, "at": "q = (1/11, 0, 0)", "equivalent_wavevectors": 6, "frequency_cm-1": 30, "speed_km_per_s": 5.4, "lifetime_ps": 460, "percent_of_heat": 4.3}, {"branch": 1, "at": "q = (1/11, 1/11, 0)", "equivalent_wavevectors": 12, "frequency_cm-1": 21, "speed_km_per_s": 2.7, "lifetime_ps": 940, "percent_of_heat": 3.8}, {"branch": 3, "at": "q = (1/11, 1/11, 1/11)", "equivalent_wavevectors": 8, "frequency_cm-1": 58, "speed_km_per_s": 5.8, "lifetime_ps": 350, "percent_of_heat": 3.8}, {"branch": 2, "at": "q = (3/11, 2/11, 1/11)", "equivalent_wavevectors": 48, "frequency_cm-1": 63, "speed_km_per_s": 2.9, "lifetime_ps": 240, "percent_of_heat": 3.2}, {"branch": 3, "at": "q = (2/11, 1/11, 1/11)", "equivalent_wavevectors": 24, "frequency_cm-1": 77, "speed_km_per_s": 5.0, "lifetime_ps": 140, "percent_of_heat": 2.9}, {"branch": 1, "at": "q = (1/11, 0, 0)", "equivalent_wavevectors": 6, "frequency_cm-1": 20, "speed_km_per_s": 3.6, "lifetime_ps": 650, "percent_of_heat": 2.8}], "heat_capacity_weighted_anharmonic_linewidth_percent_of_frequency": 0.46, "cubic_forces_at_classical_thermal_displacements_percent_of_harmonic": 16, "four_phonon_percent_of_heat_carrying_phonons_scattering": 19, "tunnelling_percent_of_conductivity": 0}, "structure": {"cell": {"a": 5.566}, "sites": [["In", "1a", 0, 0, 0], ["Ga", "3c", 0, 0.5, 0.5], ["P", "4e", 0.2602, 0.2602, 0.2602]], "relaxed_in": "r²SCAN", "starting_structure": "an ordered model of a disordered alloy, made by putting other elements into a structure from the Materials Project or the Crystallography Open Database and relaxing it with the learned potential PET-OMat"}, "ground_state": {"method": "r²SCAN", "program": "dft", "energy_above_hull_meV_per_atom": 25, "magnetic_order": "none"}, "notes_on_the_results": {"notes": ["The conductivity would be 27% higher without four-phonon scattering, and unchanged in the relaxation-time approximation.", "Our own correction for the longest sound waves, which phono3py's mesh samples poorly, gives 10% of the conductivity.", "A separate calculation of its harmonic spectrum, by frozen waves, found no imaginary mode at its own wavevectors."]}, "run_times": {"this_property": ["Drawing of randomly displaced supercells: 1 s on 4 vCPUs (Intel Xeon).", "r²SCAN single point, 48 runs: from 5 s (40 atoms, 9 k-points) to 12 s (32 atoms, 18 k-points) on 16 vCPUs (AMD EPYC), summing to 7.2 min.", "r²SCAN single point, 34 runs: from 11 s (24 atoms, 18 k-points) to 27 s (32 atoms, 12 k-points) on 4 vCPUs, summing to 9.5 min.", "r²SCAN DFPT permittivity and Born charges with their ground state (8 atoms, 5×5×5 k-mesh, 7×7×7 k-mesh for the density and further k-points of its own for the field's response): 45 s on 4 vCPUs (AMD EPYC).", "phono3py and FourPhonon, phonon Boltzmann transport with three-phonon scattering and randomly sampled four-phonon processes, after a fit of force constants to given forces (8 atoms, 1,331 three-phonon q-points): 62 s on 16 vCPUs (Intel Xeon).", "Together these used 2.9 vCPU-hours."]}}